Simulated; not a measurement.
{"formula": "Zr3PtO", "space_group": "Cmcm", "property": "electric field gradients and quadrupole couplings", "method": {"name": "r²SCAN", "program": "dft", "known_error": "In our tests on 74 crystals, 83 quadrupole couplings of various elements lay typically 10% from the measured ones, and within 25% four times in five, though small ones can be far off."}, "notes": ["The gradients are for atoms at rest. Vzz is the tensor's principal value of largest size. A coupling is the size of eQVzz/h, for the isotope's tabulated quadrupole moment Q (Stone, IAEA, INDC(NDS)-0833, 2021). A site's number counts its element's sites in the structure's order.", "Spin–orbit coupling is left out, which can move the gradients at and beside Pt. In our tests it moved some heavy elements' by next to nothing, and Bi's in Bi₂Se₃ by over half."], "caution": "Some of these results are doubtful; see the notes after them.", "structure": {"cell": {"a": 3.406, "b": 11.17, "c": 8.968}, "sites": [["Zr", "4c", 0, 0.0556, 0.25], ["Zr", "8f", 0, 0.3686, 0.0522], ["Pt", "4c", 0, 0.7567, 0.25], ["O", "4a", 0, 0, 0]], "relaxed_in": "r²SCAN", "starting_structure": "a calculated one from the Open Quantum Materials Database"}, "values": {"sites": {"Zr1": {"Vzz_1e21_V_per_m2": -6.19, "asymmetry": 0.81, "isotope": "91Zr", "quadrupole_coupling_size_MHz": 26.3, "highest_NQR_line_MHz": 7.18}, "Zr2": {"Vzz_1e21_V_per_m2": 2.31, "asymmetry": 0.74, "isotope": "91Zr", "quadrupole_coupling_size_MHz": 9.81, "highest_NQR_line_MHz": 2.71}, "Pt": {"Vzz_1e21_V_per_m2": null}, "O": {"Vzz_1e21_V_per_m2": -1.14, "asymmetry": 0.15, "Vzz_axis": "at 48° to its shortest bond (to Zr)", "isotope": "17O", "quadrupole_coupling_size_MHz": 0.703, "highest_NQR_line_MHz": 0.21}}}, "ground_state": {"method": "r²SCAN", "program": "dft", "energy_above_hull_meV_per_atom": 0, "magnetic_order": "none"}, "notes_on_the_results": {"notes": ["In 10²¹ V/m², Vzz comes out as +33.0 (asymmetry 0.61) at Pt. That isn't given as a value, since it's what is left of large parts that cancel, on which our codes have disagreed.", "By Löwdin's projections, O's p orbital along the axis of Vzz holds 1.66 electrons, and the two across it 1.64 each on average. These counts move charge from anions to cations, so they compare only between sites with like neighbours, and to about 0.03 electron. In our tests an imbalance of under 0.2 electron followed the gradient poorly.", "At Zr1 and Zr2, a coarser mesh of k-points may change the gradient by up to a quarter, or by 0.04 × 10²¹ V/m² where it is small.", "Where the asymmetry is near 1, Vzz's sign and axis say little."]}, "run_times": {"this_property": ["r²SCAN single point with electric field gradients, 2 runs (10 atoms): 14 s (1,176 k-points) and 23 s (2,304 k-points) on 16 vCPUs (AMD EPYC).", "r²SCAN single point (10 atoms, 576 k-points): 35 s on 4 vCPUs (AMD EPYC).", "Together these used 12 vCPU-minutes."]}}